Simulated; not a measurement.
{"material": "Sr₀.₅Pb₀.₅Sn₀.₂₅Ge₀.₇₅O₃/SrHf₀.₂₅Ge₀.₇₅O₃ on SrHf₀.₂₅Ge₀.₇₅O₃(001)", "family": "junctions of perovskite oxides", "design": {"substrate": "SrHf0.25Ge0.75O3", "face": "001", "first": "Sr0.5Pb0.5Sn0.25Ge0.75O3", "second": "SrHf0.25Ge0.75O3"}, "junction": "Sr₀.₅Pb₀.₅Sn₀.₂₅Ge₀.₇₅O₃/SrHf₀.₂₅Ge₀.₇₅O₃ on SrHf₀.₂₅Ge₀.₇₅O₃(001)", "structure": "perovskite", "substrate": "SrHf₀.₂₅Ge₀.₇₅O₃", "face": "(001)", "method": {"program": "dft", "version": "0.2.0 for most permittivities and relaxations of superlattices", "settings": "PAW at 520 eV. Each layer is relaxed in r²SCAN as a strained bulk crystal. Its band edges are those of a dielectric-dependent hybrid, which is PBE0 with its share of exact exchange set once to the inverse of the layer's electronic permittivity in r²SCAN. r²SCAN adds the shifts from a finer k-mesh and from spin–orbit coupling. The potentials at the atoms of an r²SCAN superlattice line up the two layers, whose middles are held while the interfaces relax, and the barriers are the mean of its two interfaces'."}, "check_against_measurements": {"summary": "The barrier for holes was compared with five measured junctions (Schafranek et al., 2011; Treske et al., 2015; Baniecki et al., 2017; Kim et al., 2019; Hoffmann et al., 2026), which are too few for a verdict. Two of the five are photoemission values that their authors think 0.3 and 0.4 eV too small, and two more junctions were left out since laboratories disagree. Its mean error was 0.58 eV in a value, more than the measured values' mean size of 0.34 eV, and 0.43 eV in a change between two junctions, which beats predicting no change (0.73 eV) only through one of the five. Two barriers calculated as 1.1 eV were measured as 0.16 and 0.30 eV, and one calculated as −0.54 eV as 0.15 eV. HSE06, which hadn't been chosen beforehand, did better on the same five, with 0.37 eV in a value and 0.16 eV in a change. The barrier for electrons did worse than predicting no change, with a mean error of 1.2 eV on six junctions, whose values were derived from valence offsets and gaps, or from tunnelling fits that their authors call underestimates (Kim et al., 2017 and 2019; Cho et al., 2021). Alloys and the gaps are unchecked.", "properties": {"barrier for holes": {"bar": "missed, with too few cases, an error in a change of 0.43 eV, against a bar of 0.35 and 0.73 for predicting no change, and an error in a value of 0.58 eV, against a bar of 0.17", "least_change_taken_as_resolved": "0.75 eV"}}, "failed": {"barrier for electrons": "an error in a change of 0.83 eV, against a bar of 0.13 and 0.27 for predicting no change"}}, "warnings": "An alloy is one small ordered cell, the interfaces are undoped, and the atoms don't vibrate. Whether a layer could be grown, or would relax its strain, separate or take another structure, is untested. Each bulk layer keeps a centre of inversion, so a ferroelectric is calculated unpolarised. The superlattice's free planes can polarise. In five junctions with a titanate, barring their moves in the plane changed the r²SCAN line-up by up to 0.05 eV. Relaxed in the DFT code's r²SCAN, eleven alloys' lattice constants lay from 0.1% below to 0.8% above the interpolated ones, so an alloy's strains can be out by that much. Two B cations in equal amounts are in rock-salt order, whose gap may be far from a random alloy's. The layers share an AO plane at one interface and a BO₂ plane at the other, and the barriers are the mean of the two. Those planes leave no charge even where the cations' valences differ, so any electron gas is left out.", "definitions": "The barrier for electrons is the second layer's conduction edge less the first's, and that for holes is the first's valence edge less the second's. Of the four methods, the last is the result, and the only one that the check against measurements speaks of. The substrate only sets the lattice in the plane. Strain is positive under tension, against a lattice that in an alloy is interpolated linearly between calculated ones.", "barriers_from_the_first_layer_into_the_second_eV": {"r²SCAN": {"electrons": 1.655, "holes": 0.252}, "HSE06": {"electrons": 1.778, "holes": 0.541}, "dielectric-dependent hybrid": {"electrons": 1.931, "holes": 0.77}, "that hybrid with spin–orbit coupling": {"electrons": 1.945, "holes": 0.775}}, "calculated_alignment": "straddling (type I)", "layers": [{"material": "Sr₀.₅Pb₀.₅Sn₀.₂₅Ge₀.₇₅O₃", "is_an_ordered_model_of_an_alloy": true, "strains_along_the_cell_vectors_in_the_plane_percent": [-0.2, -0.2], "principal_strains_in_the_plane_percent": [-0.2, -0.2], "strain_along_the_growth_percent": 0.81, "mean_bonds_A": {"Sn–O": 2.041, "Ge–O": 1.918}, "mean_B_O_B_angles_degrees": {"in the plane": 171.2, "across the plane": 179.7}, "electronic_permittivity_r2scan": 4.98, "share_of_exact_exchange": 0.201, "orbitals_of_the_edges_r2scan": {"valence": {"O 2s": 0.008, "O 2p": 0.643, "Ge 4p": 0.014, "Pb 6s": 0.333}, "conduction": {"O 2s": 0.186, "O 2p": 0.177, "Sn 5s": 0.169, "Ge 4s": 0.453, "Pb 6s": 0.007}}, "gap_eV": {"r²SCAN": 1.027, "HSE06": 1.692, "dielectric-dependent hybrid": 1.985, "that hybrid with spin–orbit coupling": 1.961}, "structure_before_relaxing_A": {"symbols": ["O", "O", "O", "O", "O", "O", "O", "O", "O", "O", "O", "O", "Sn", "Ge", "Ge", "Ge", "Sr", "Pb", "Sr", "Pb"], "cell": [[5.478, 0.0, 0.0], [0.0, 5.478, 0.0], [0.0, 0.0, 7.771348]], "positions": [[1.23255, 1.50645, -0.194299], [3.97155, 1.23255, 0.194299], [1.50645, 4.24545, -0.194299], [4.24545, 3.97155, 0.194299], [0.273878, 0.0, 1.942837], [2.465122, 2.739, 1.942837], [1.23255, 1.50645, 4.079973], [3.97155, 1.23255, 3.691375], [1.50645, 4.24545, 4.079973], [4.24545, 3.97155, 3.691375], [-0.273878, 0.0, 5.828511], [3.012878, 2.739, 5.828511], [0.0, 0.0, 0.0], [2.739, 2.739, 0.0], [0.0, 0.0, 3.885674], [2.739, 2.739, 3.885674], [2.739, 0.0, 1.942837], [0.0, 2.739, 1.942837], [2.739, 0.0, 5.828511], [0.0, 2.739, 5.828511]]}, "structure_after_relaxing_A": {"symbols": ["O", "O", "O", "O", "O", "O", "O", "O", "O", "O", "O", "O", "Sn", "Ge", "Ge", "Ge", "Sr", "Pb", "Sr", "Pb"], "cell": [[5.478, 0.0, 0.0], [0.0, 5.478, 0.0], [0.000199, -0.001122, 7.824827]], "positions": [[1.278984, 1.579753, 7.821101], [3.858342, 1.235721, 0.001521], [1.619857, 4.241157, 7.823306], [4.199215, 3.897125, 0.003726], [0.003901, 0.000557, 2.051108], [2.734467, 2.737457, 2.00615], [1.424431, 1.313888, 3.915938], [4.134718, 1.394313, 3.9105], [1.343481, 4.082564, 3.914327], [4.053768, 4.16299, 3.908889], [5.474298, -0.00168, 5.773719], [2.743733, 2.73942, 5.818677], [-0.0, 0.0, -0.0], [2.739, 2.739, -0.0], [0.0001, -0.000561, 3.912414], [2.7391, 2.738439, 3.912414], [2.739071, -0.000491, 2.023457], [0.0012, 2.738726, 2.046474], [2.739128, -0.000631, 5.80137], [-0.001, 2.738152, 5.778353]]}}, {"material": "SrHf₀.₂₅Ge₀.₇₅O₃", "is_an_ordered_model_of_an_alloy": true, "strains_along_the_cell_vectors_in_the_plane_percent": [0.0, 0.0], "principal_strains_in_the_plane_percent": [0.0, 0.0], "strain_along_the_growth_percent": 0.55, "mean_bonds_A": {"Hf–O": 2.044, "Ge–O": 1.911}, "mean_B_O_B_angles_degrees": {"in the plane": 172.6, "across the plane": 179.9}, "electronic_permittivity_r2scan": 4.09, "share_of_exact_exchange": 0.244, "orbitals_of_the_edges_r2scan": {"valence": {"O 2p": 0.999}, "conduction": {"O 2s": 0.197, "O 2p": 0.203, "Hf 6s": 0.041, "Hf 5d": 0.007, "Ge 4s": 0.532, "Sr 5s": 0.014}}, "gap_eV": {"r²SCAN": 2.934, "HSE06": 4.011, "dielectric-dependent hybrid": 4.686, "that hybrid with spin–orbit coupling": 4.681}, "structure_before_relaxing_A": {"symbols": ["O", "O", "O", "O", "O", "O", "O", "O", "O", "O", "O", "O", "Hf", "Ge", "Ge", "Ge", "Sr", "Sr", "Sr", "Sr"], "cell": [[5.478, 0.0, 0.0], [0.0, 5.478, 0.0], [0.0, 0.0, 7.748]], "positions": [[1.23255, 1.50645, -0.193677], [3.97155, 1.23255, 0.193677], [1.50645, 4.24545, -0.193677], [4.24545, 3.97155, 0.193677], [0.273933, 0.0, 1.937], [2.465067, 2.739, 1.937], [1.23255, 1.50645, 4.067677], [3.97155, 1.23255, 3.680323], [1.50645, 4.24545, 4.067677], [4.24545, 3.97155, 3.680323], [-0.273933, 0.0, 5.811], [3.012933, 2.739, 5.811], [0.0, 0.0, 0.0], [2.739, 2.739, 0.0], [0.0, 0.0, 3.874], [2.739, 2.739, 3.874], [2.739, 0.0, 1.937], [0.0, 2.739, 1.937], [2.739, 0.0, 5.811], [0.0, 2.739, 5.811]]}, "structure_after_relaxing_A": {"symbols": ["O", "O", "O", "O", "O", "O", "O", "O", "O", "O", "O", "O", "Hf", "Ge", "Ge", "Ge", "Sr", "Sr", "Sr", "Sr"], "cell": [[5.478, 0.0, 0.0], [0.0, 5.478, 0.0], [-9.1e-05, -0.000186, 7.790945]], "positions": [[1.290189, 1.580303, 7.790212], [3.897526, 1.290297, 0.000775], [1.580383, 4.187517, 7.790169], [4.18772, 3.897511, 0.000733], [0.000989, -8.1e-05, 2.052197], [2.737707, 2.739038, 2.003434], [1.401149, 1.337931, 3.89629], [4.13991, 1.40108, 3.894569], [1.337999, 4.076733, 3.896376], [4.076759, 4.139882, 3.894655], [5.476919, -0.000105, 5.738748], [2.740202, 2.738776, 5.78751], [-0.0, -0.0, 0.0], [2.739, 2.739, 0.0], [-4.6e-05, -9.3e-05, 3.895472], [2.738954, 2.738907, 3.895472], [2.738937, -0.000118, 2.037014], [5.5e-05, 2.738911, 2.037035], [2.738972, -6.8e-05, 5.753931], [-0.000147, 2.738903, 5.753909]]}}], "superlattice": {"thicknesses_A": {"Sr₀.₅Pb₀.₅Sn₀.₂₅Ge₀.₇₅O₃": 21.5, "SrHf₀.₂₅Ge₀.₇₅O₃": 25.3}, "atoms_held": [1, 3, 6, 8, 11, 14, 17, 20, 23, 26, 29, 31, 34, 36, 39, 42, 45, 48, 51, 53, 56, 59, 63, 66, 70, 73, 76, 79, 82, 85, 89, 92, 95, 98, 102, 105, 108, 111, 115, 118], "structure_before_relaxing_A": {"symbols": ["O", "O", "O", "O", "O", "O", "O", "O", "O", "O", "O", "O", "O", "O", "O", "O", "O", "O", "O", "O", "O", "O", "O", "O", "O", "O", "O", "O", "O", "O", "O", "O", "O", "Sn", "Sn", "Sn", "Ge", "Ge", "Ge", "Ge", "Ge", "Ge", "Ge", "Ge", "Sr", "Sr", "Sr", "Pb", "Pb", "Pb", "Sr", "Sr", "Pb", "Pb", "Pb", "O", "O", "O", "O", "O", "O", "O", "O", "O", "O", "O", "O", "O", "O", "O", "O", "O", "O", "O", "O", "O", "O", "O", "O", "O", "O", "O", "O", "O", "O", "O", "O", "O", "O", "O", "O", "O", "O", "O", "Hf", "Hf", "Hf", "Ge", "Ge", "Ge", "Ge", "Ge", "Ge", "Ge", "Ge", "Ge", "Ge", "Sr", "Sr", "Sr", "Sr", "Sr", "Sr", "Sr", "Sr", "Sr", "Sr", "Sr", "Sr", "Sr"], "cell": [[5.478, 0.0, 0.0], [0.0, 5.478, 0.0], [0.000252, -0.00369, 46.838846]], "positions": [[1.279036, 1.577185, 46.835119], [1.278984, 1.579753, 7.821101], [1.279183, 1.578631, 15.645928], [3.858541, 1.234599, 7.826348], [3.85874, 1.233477, 15.651175], [1.619909, 4.238589, 46.837324], [1.619857, 4.241157, 7.823306], [1.620056, 4.240035, 15.648133], [4.199414, 3.896003, 7.828553], [4.199613, 3.894881, 15.65338], [0.003901, 0.000557, 2.051108], [0.0041, -0.000565, 9.875935], [0.004299, 5.476313, 17.700762], [2.734467, 2.737457, 2.00615], [2.734666, 2.736335, 9.830977], [2.734865, 2.735213, 17.655804], [1.424431, 1.313888, 3.915938], [1.42463, 1.312766, 11.740765], [1.424829, 1.311644, 19.565592], [4.134718, 1.394313, 3.9105], [4.134917, 1.393191, 11.735327], [4.135116, 1.392069, 19.560154], [1.343481, 4.082564, 3.914327], [1.34368, 4.081442, 11.739154], [1.343879, 4.08032, 19.563981], [4.053768, 4.16299, 3.908889], [4.053967, 4.161868, 11.733716], [4.054166, 4.160746, 19.558543], [5.474298, 5.47632, 5.773719], [5.474497, 5.475198, 13.598546], [2.743733, 2.73942, 5.818677], [2.743932, 2.738298, 13.643504], [2.744131, 2.737176, 21.468331], [-0.0, 0.0, -0.0], [0.000199, 5.476878, 7.824827], [0.000398, 5.475756, 15.649654], [2.739199, 2.737878, 7.824827], [2.739398, 2.736756, 15.649654], [0.0001, 5.477439, 3.912414], [0.000299, 5.476317, 11.737241], [0.000498, 5.475195, 19.562068], [2.7391, 2.738439, 3.912414], [2.739299, 2.737317, 11.737241], [2.739498, 2.736195, 19.562068], [2.739071, 5.477509, 2.023457], [2.73927, 5.476387, 9.848284], [2.739469, 5.475265, 17.673111], [0.0012, 2.738726, 2.046474], [0.001399, 2.737604, 9.871301], [0.001598, 2.736482, 17.696128], [2.739128, 5.477369, 5.80137], [2.739327, 5.476247, 13.626197], [5.477, 2.738152, 5.778353], [5.477199, 2.73703, 13.60318], [5.477398, 2.735908, 21.428007], [1.290805, 1.577357, 23.465278], [1.290714, 1.577171, 31.256223], [1.290623, 1.576985, 39.047168], [3.898051, 1.287165, 23.466786], [3.89796, 1.286979, 31.257731], [3.897869, 1.286793, 39.048676], [3.897526, 1.290297, 0.000775], [1.580999, 4.184571, 23.465235], [1.580908, 4.184385, 31.25618], [1.580817, 4.184199, 39.047125], [4.188245, 3.894379, 23.466744], [4.188154, 3.894193, 31.257689], [4.188063, 3.894007, 39.048634], [4.18772, 3.897511, 0.000733], [0.001514, 5.474787, 25.518208], [0.001423, 5.474601, 33.309153], [0.001332, 5.474415, 41.100098], [2.738232, 2.735906, 25.469445], [2.738141, 2.73572, 33.26039], [2.73805, 2.735534, 41.051335], [1.401674, 1.334799, 27.362301], [1.401583, 1.334613, 35.153246], [1.401492, 1.334427, 42.944191], [4.140435, 1.397948, 27.36058], [4.140344, 1.397762, 35.151525], [4.140253, 1.397576, 42.94247], [1.338524, 4.073601, 27.362387], [1.338433, 4.073415, 35.153332], [1.338342, 4.073229, 42.944277], [4.077284, 4.13675, 27.360666], [4.077193, 4.136564, 35.151611], [4.077102, 4.136378, 42.942556], [5.477535, 5.474949, 21.413814], [5.477444, 5.474763, 29.204759], [5.477353, 5.474577, 36.995704], [5.477262, 5.474391, 44.786649], [2.740727, 2.735644, 29.253521], [2.740636, 2.735458, 37.044466], [2.740545, 2.735272, 44.835411], [0.000525, 5.474868, 23.466011], [0.000434, 5.474682, 31.256956], [0.000343, 5.474496, 39.047901], [2.739525, 2.735868, 23.466011], [2.739434, 2.735682, 31.256956], [2.739343, 2.735496, 39.047901], [2.739, 2.739, 0.0], [0.000479, 5.474775, 27.361483], [0.000388, 5.474589, 35.152428], [0.000297, 5.474403, 42.943373], [2.739479, 2.735775, 27.361483], [2.739388, 2.735589, 35.152428], [2.739297, 2.735403, 42.943373], [2.739462, 5.47475, 25.503025], [2.739371, 5.474564, 33.29397], [2.73928, 5.474378, 41.084915], [0.00058, 2.735779, 25.503046], [0.000489, 2.735593, 33.293991], [0.000398, 2.735407, 41.084936], [2.739588, 5.474986, 21.428997], [2.739497, 5.4748, 29.219942], [2.739406, 5.474614, 37.010887], [2.739315, 5.474428, 44.801832], [0.000378, 2.735771, 29.21992], [0.000287, 2.735585, 37.010865], [5.478196, 2.735399, 44.80181]]}, "structure_after_relaxing_A": {"symbols": ["O", "O", "O", "O", "O", "O", "O", "O", "O", "O", "O", "O", "O", "O", "O", "O", "O", "O", "O", "O", "O", "O", "O", "O", "O", "O", "O", "O", "O", "O", "O", "O", "O", "Sn", "Sn", "Sn", "Ge", "Ge", "Ge", "Ge", "Ge", "Ge", "Ge", "Ge", "Sr", "Sr", "Sr", "Pb", "Pb", "Pb", "Sr", "Sr", "Pb", "Pb", "Pb", "O", "O", "O", "O", "O", "O", "O", "O", "O", "O", "O", "O", "O", "O", "O", "O", "O", "O", "O", "O", "O", "O", "O", "O", "O", "O", "O", "O", "O", "O", "O", "O", "O", "O", "O", "O", "O", "O", "O", "Hf", "Hf", "Hf", "Ge", "Ge", "Ge", "Ge", "Ge", "Ge", "Ge", "Ge", "Ge", "Ge", "Sr", "Sr", "Sr", "Sr", "Sr", "Sr", "Sr", "Sr", "Sr", "Sr", "Sr", "Sr", "Sr"], "cell": [[5.478, 0.0, 0.0], [0.0, 5.478, 0.0], [0.000252, -0.00369, 46.838846]], "positions": [[1.246464, 1.605462, 46.803513], [1.278984, 1.579753, 7.821101], [1.278568, 1.57924, 15.644115], [3.858541, 1.234599, 7.826348], [3.858215, 1.233245, 15.649606], [1.628779, 4.246113, 46.823647], [1.619857, 4.241157, 7.823306], [1.6203, 4.240602, 15.647009], [4.199414, 3.896003, 7.828553], [4.19964, 3.895001, 15.651549], [0.001744, -0.000221, 2.047007], [0.0041, -0.000565, 9.875935], [0.004307, 5.476748, 17.694306], [2.738098, 2.738416, 1.999725], [2.734666, 2.736335, 9.830977], [2.735581, 2.735094, 17.652592], [1.427977, 1.308994, 3.910362], [1.42463, 1.312766, 11.740765], [1.424179, 1.311032, 19.562786], [4.138155, 1.396544, 3.907537], [4.134917, 1.393191, 11.735327], [4.138832, 1.394041, 19.559635], [1.340168, 4.080657, 3.911198], [1.34368, 4.081442, 11.739154], [1.340693, 4.079321, 19.56292], [4.049922, 4.167839, 3.906872], [4.053967, 4.161868, 11.733716], [4.055684, 4.162061, 19.557478], [5.474484, 5.476765, 5.773316], [5.474497, 5.475198, 13.598546], [2.742806, 2.739271, 5.815562], [2.743932, 2.738298, 13.643504], [2.743573, 2.737879, 21.450491], [-0.000676, -0.002321, 0.000438], [0.000199, 5.476878, 7.824827], [0.000256, 5.47585, 15.646245], [2.739199, 2.737878, 7.824827], [2.739288, 2.73688, 15.648293], [-0.000384, 5.476358, 3.911481], [0.000299, 5.476317, 11.737241], [0.000918, 5.47564, 19.552401], [2.73822, 2.738356, 3.907226], [2.739299, 2.737317, 11.737241], [2.739615, 2.736498, 19.561763], [2.738289, 5.476336, 2.021961], [2.73927, 5.476387, 9.848284], [2.739856, 5.475251, 17.670705], [-0.002573, 2.735161, 2.036839], [0.001399, 2.737604, 9.871301], [0.001787, 2.736554, 17.688205], [2.738764, 5.477514, 5.799657], [2.739327, 5.476247, 13.626197], [5.47662, 2.737714, 5.774791], [5.477199, 2.73703, 13.60318], [5.476911, 2.73741, 21.407136], [1.337893, 1.533419, 23.501401], [1.290714, 1.577171, 31.256223], [1.289894, 1.577152, 39.047697], [3.921903, 1.314066, 23.491962], [3.89796, 1.286979, 31.257731], [3.896971, 1.285971, 39.049498], [3.848418, 1.225485, -0.011701], [1.557619, 4.16002, 23.48991], [1.580908, 4.184385, 31.25618], [1.58093, 4.184213, 39.047821], [4.141307, 3.940443, 23.505137], [4.188154, 3.894193, 31.257689], [4.188109, 3.893219, 39.049403], [4.230945, 3.86524, -0.033711], [0.001649, 5.475228, 25.523606], [0.001423, 5.474601, 33.309153], [0.001273, 5.473927, 41.10326], [2.737245, 2.735595, 25.48388], [2.738141, 2.73572, 33.26039], [2.737479, 2.73487, 41.051931], [1.399193, 1.337958, 27.369491], [1.401583, 1.334613, 35.153246], [1.406505, 1.32954, 42.942442], [4.137766, 1.396424, 27.366569], [4.140344, 1.397762, 35.151525], [4.144682, 1.403257, 42.940931], [1.340596, 4.075094, 27.368165], [1.338433, 4.073415, 35.153332], [1.332807, 4.066513, 42.943876], [4.079414, 4.13352, 27.366748], [4.077193, 4.136564, 35.151611], [4.070967, 4.140437, 42.940674], [5.476375, 5.476259, 21.403583], [5.476968, 5.474356, 29.207037], [5.477353, 5.474577, 36.995704], [5.47601, 5.474796, 44.798852], [2.740709, 2.736077, 29.259058], [2.740636, 2.735458, 37.044466], [2.741036, 2.734351, 44.844103], [0.000542, 5.475921, 23.468645], [0.000434, 5.474682, 31.256956], [6.1e-05, 5.474139, 39.049859], [2.739509, 2.736922, 23.504654], [2.739434, 2.735682, 31.256956], [2.739017, 2.735174, 39.046828], [2.737596, 2.737402, -0.02233], [0.000268, 5.474722, 27.364675], [0.000388, 5.474589, 35.152428], [-0.000345, 5.473924, 42.949852], [2.739128, 2.735681, 27.371347], [2.739388, 2.735589, 35.152428], [2.738656, 2.734829, 42.941535], [2.739286, 5.474803, 25.508863], [2.739371, 5.474564, 33.29397], [2.738932, 5.473874, 41.085731], [0.000232, 2.735571, 25.507266], [0.000489, 2.735593, 33.293991], [-6.8e-05, 2.734798, 41.085566], [2.739669, 5.476113, 21.451201], [2.739271, 5.474821, 29.223171], [2.739406, 5.474614, 37.010887], [2.738466, 5.473781, 44.805647], [0.000227, 2.735878, 29.222878], [0.000287, 2.735585, 37.010865], [5.477048, 2.734112, 44.803803]]}}, "run_times": ["r²SCAN relaxation of a strained layer in the DFT code, 4 runs (20 atoms): 71 to 92 s each on 16 vCPUs (AMD EPYC, Intel Xeon).", "r²SCAN bands and permittivity of a strained layer in the DFT code, 2 runs (20 atoms): 104 to 135 s each on 16 vCPUs (AMD EPYC, Intel Xeon).", "r²SCAN, HSE06, dielectric-dependent hybrid and spin–orbit levels of a strained layer in the DFT code, 2 runs (20 atoms): 151 to 270 s each on 16 vCPUs (Intel Xeon).", "r²SCAN relaxation of the superlattice (120 atoms): 189 s on 16 vCPUs (Intel Xeon)."]}